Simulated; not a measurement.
{"material": "amorphous AlNbO₄ on InAs", "family": "amorphous insulators on silicon, germanium and other cubic channels", "design": {"channel": "InAs", "host": "Al", "guest": "Nb", "share": 0.5, "nitrogen": 0}, "what": "one cell of amorphous AlNbO₄", "formula": "Al18Nb18O72", "method": "Quenched from the melt with the learned potential PET-MAD, which also gave the vibrations, and relaxed with its cell in r²SCAN (our DFT code). The gap with vibrations is from one snapshot, so its difference from the gap at rest is noisy. A gap is at Γ. It passes over one filled level for every 20 anions, and up to as many empty ones that are spread over fewer than ten atoms. Our DFT code is version 0.2.0, and VASP is version 6.6.1, in our patched build r10. PET-MAD gives forces in two ways, as the gradient of its energy and by a quicker direct prediction, which needn't agree with it. This cell was quenched with the gradient, and the glasses in the method's own check against measurements with the direct forces. The optical permittivity is from r²SCAN in VASP.", "check_against_measurements": {"summary": "This method failed its check, against internal photoemission from one group on 12 channels and photoemission from seven groups on silicon. Between channels, a change in the insulator's conduction edge over the channel's valence edge was 0.68 eV off (root mean square), where 0.5 was allowed and predicting no change gives 0.70. A change of insulator was 0.69 eV off for electrons, against 0.64, and 0.87 for holes, against 0.92. Without silica, both were about twice as far off as predicting no change. Against internal photoemission, the conduction edges of insulators other than silica lay 0.5 eV too low on silicon, on average, and 0.5 eV too high on germanium. Barriers for holes were 0.7 eV too high on average, and Al₂O₃'s and HfO₂'s on silicon 0.9 to 2.3 eV too high. Nine of the alloy channels weren't compared, SiGe among them. The channel's gap, which the barrier for electrons subtracts, is unchecked, as are the density, the permittivity and the bonds.", "properties": {}}, "caveats": ["By our own rule, a cell is partly crystallised if its cations' strongest Bragg peak is over half a perfect crystal's. Glassy ones have 0.15 to 0.4 of it, and some lie between.", "The hybrid's gaps of these glasses can miss those of real films by about 2 eV either way. Silica's is 9.9 eV against a measured 8.9 (Afanas'ev and Stesmans, 2000)."], "quench_ps": 14.4, "partly_crystallised": false, "density_g_cm3": 3.4, "optical_permittivity_zz": 3.284, "gap_ev": {"r2scan": 3.914, "hse06": 5.003, "dielectric_dependent_pbe0": 6.284, "dielectric_dependent_pbe0_with_vibrations": 6.013}, "cations": {"Al": {"anions_around": 4.333, "median_bond_angstrom": 1.785}, "Nb": {"anions_around": 5.222, "median_bond_angstrom": 1.925}}, "largest_force_left_ev_angstrom": 0.031, "structure_from_learned_potential": {"lattice_angstrom": [[11.77, 0.0, 0.0], [0.0, 11.77, 0.0], [0.0, 0.0, 11.77]], "sites_fractional": [["O", 0.9335, 0.1472, 0.6542], ["O", 0.3261, 0.1007, 0.0218], ["Al", 0.173, 0.4693, 0.7017], ["O", 0.7422, 0.2689, 0.2146], ["O", 0.0471, 0.7505, 0.5698], ["O", 0.3497, 0.7978, 0.006], ["O", 0.4379, 0.3327, 0.5258], ["O", 0.5524, 0.3687, 0.3145], ["O", 0.3965, 0.5671, 0.0634], ["Nb", 0.6652, 0.9175, 0.8293], ["O", 0.8015, 0.037, 0.195], ["Nb", 0.038, 0.1374, 0.0216], ["O", 0.5789, 0.4045, 0.0677], ["O", 0.428, 0.4133, 0.8808], ["O", 0.1556, 0.2006, 0.9458], ["O", 0.895, 0.598, 0.5216], ["O", 0.665, 0.4718, 0.5041], ["O", 0.0483, 0.4013, 0.2925], ["Nb", 0.8846, 0.6876, 0.2293], ["O", 0.3519, 0.0857, 0.2984], ["O", 0.9637, 0.9664, 0.5012], ["O", 0.3595, 0.2023, 0.8003], ["Nb", 0.4436, 0.5374, 0.7674], ["Al", 0.2993, 0.4077, 0.5002], ["Nb", 0.594, 0.2992, 0.1824], ["Al", 0.9197, 0.578, 0.6737], ["O", 0.2393, 0.5737, 0.2458], ["O", 0.7589, 0.1071, 0.5037], ["Nb", 0.9154, 0.1127, 0.5016], ["O", 0.5702, 0.3992, 0.7274], ["Nb", 0.6941, 0.929, 0.1553], ["Nb", 0.0713, 0.6232, 0.4836], ["Nb", 0.0981, 0.516, 0.1757], ["Al", 0.8532, 0.1755, 0.2194], ["Al", 0.6329, 0.061, 0.5758], ["O", 0.2009, 0.9339, 0.5521], ["O", 0.8102, 0.8628, 0.8571], ["O", 0.4354, 0.6659, 0.8449], ["O", 0.5874, 0.2021, 0.9037], ["Al", 0.6646, 0.4898, 0.6584], ["O", 0.0191, 0.6327, 0.3322], ["O", 0.6786, 0.7036, 0.5009], ["Nb", 0.3614, 0.8445, 0.8361], ["Al", 0.9458, 0.8214, 0.8249], ["O", 0.9515, 0.5922, 0.1244], ["O", 0.268, 0.9684, 0.8449], ["O", 0.1414, 0.0066, 0.3414], ["Al", 0.2569, 0.1183, 0.8654], ["Al", 0.4755, 0.0084, 0.3498], ["O", 0.6892, 0.0232, 0.7204], ["Al", 0.3184, 0.8314, 0.5344], ["O", 0.766, 0.7837, 0.1657], ["O", 0.5345, 0.1052, 0.449], ["Al", 0.4362, 0.4296, 0.0296], ["O", 0.6304, 0.793, 0.7341], ["O", 0.5385, 0.1648, 0.6521], ["O", 0.215, 0.3466, 0.6216], ["O", 0.2061, 0.5283, 0.4662], ["Nb", 0.5078, 0.2561, 0.794], ["Nb", 0.0978, 0.9098, 0.2259], ["O", 0.0833, 0.1928, 0.4926], ["O", 0.2194, 0.7326, 0.8172], ["O", 0.9431, 0.2226, 0.1109], ["O", 0.2415, 0.3172, 0.3897], ["O", 0.5921, 0.9162, 0.5455], ["O", 0.3134, 0.5263, 0.6789], ["Nb", 0.3315, 0.6379, 0.3768], ["Al", 0.533, 0.422, 0.4477], ["O", 0.7962, 0.5113, 0.7088], ["O", 0.1675, 0.6359, 0.0491], ["O", 0.497, 0.9176, 0.8592], ["O", 0.3764, 0.9285, 0.4322], ["O", 0.3868, 0.825, 0.6716], ["Nb", 0.1088, 0.2609, 0.332], ["O", 0.4048, 0.7102, 0.2544], ["Al", 0.7605, 0.5873, 0.4585], ["Al", 0.1842, 0.2008, 0.6075], ["O", 0.9661, 0.6784, 0.7766], ["Al", 0.0109, 0.0749, 0.7579], ["O", 0.2076, 0.8103, 0.1975], ["Al", 0.0631, 0.8946, 0.589], ["O", 0.9639, 0.8317, 0.259], ["O", 0.0553, 0.5224, 0.6241], ["O", 0.5554, 0.5971, 0.6614], ["O", 0.4307, 0.7236, 0.4902], ["Nb", 0.1101, 0.6615, 0.8942], ["O", 0.1262, 0.5095, 0.8357], ["O", 0.1739, 0.1974, 0.2001], ["Nb", 0.3425, 0.1752, 0.1524], ["O", 0.222, 0.7357, 0.4476], ["O", 0.0755, 0.9998, 0.0961], ["O", 0.1493, 0.1307, 0.7356], ["O", 0.5718, 0.9429, 0.2554], ["O", 0.3018, 0.1371, 0.5335], ["O", 0.513, 0.163, 0.1683], ["O", 0.1286, 0.4137, 0.0785], ["Al", 0.2609, 0.0254, 0.4331], ["O", 0.3708, 0.3282, 0.1189], ["O", 0.6599, 0.9483, 0.0064], ["Al", 0.4437, 0.185, 0.5354], ["O", 0.4111, 0.508, 0.4312], ["O", 0.0104, 0.9246, 0.729], ["O", 0.9586, 0.0874, 0.8961], ["Nb", 0.5653, 0.7683, 0.5859], ["O", 0.7878, 0.5993, 0.3135], ["O", 0.9398, 0.1813, 0.342], ["Nb", 0.3177, 0.6911, 0.1131], ["O", 0.0263, 0.7907, 0.9454]]}, "structure_after_r2scan": {"lattice_angstrom": [[11.75, -0.179, -0.023], [-0.179, 11.925, -0.044], [-0.023, -0.044, 11.538]], "sites_fractional": [["O", 0.936, 0.1476, 0.6592], ["O", 0.3283, 0.0951, 0.021], ["Al", 0.1688, 0.4691, 0.6997], ["O", 0.7423, 0.268, 0.1984], ["O", 0.0433, 0.7517, 0.5621], ["O", 0.3489, 0.7953, 0.0046], ["O", 0.4361, 0.3342, 0.5309], ["O", 0.5581, 0.3583, 0.318], ["O", 0.3896, 0.5649, 0.0603], ["Nb", 0.6683, 0.919, 0.8343], ["O", 0.806, 0.0378, 0.2047], ["Nb", 0.048, 0.1391, 0.0289], ["O", 0.5755, 0.4144, 0.0714], ["O", 0.4231, 0.4121, 0.8794], ["O", 0.1646, 0.2007, 0.9465], ["O", 0.8929, 0.5969, 0.5183], ["O", 0.6633, 0.4772, 0.5032], ["O", 0.0496, 0.4008, 0.2943], ["Nb", 0.8813, 0.686, 0.2196], ["O", 0.3508, 0.0843, 0.2996], ["O", 0.9636, 0.968, 0.5019], ["O", 0.3616, 0.2015, 0.7963], ["Nb", 0.4419, 0.5365, 0.7656], ["Al", 0.2982, 0.4106, 0.5053], ["Nb", 0.593, 0.2996, 0.1762], ["Al", 0.9193, 0.5795, 0.6717], ["O", 0.2345, 0.5745, 0.2441], ["O", 0.7598, 0.1054, 0.506], ["Nb", 0.9165, 0.1119, 0.504], ["O", 0.5708, 0.4056, 0.7316], ["Nb", 0.6984, 0.9295, 0.1607], ["Nb", 0.0711, 0.6236, 0.4788], ["Nb", 0.0915, 0.5149, 0.1719], ["Al", 0.8523, 0.1792, 0.2201], ["Al", 0.6323, 0.0635, 0.5793], ["O", 0.2025, 0.9296, 0.5528], ["O", 0.8121, 0.8641, 0.8611], ["O", 0.4299, 0.663, 0.8429], ["O", 0.5813, 0.2177, 0.9184], ["Al", 0.6639, 0.4962, 0.6599], ["O", 0.0155, 0.6284, 0.3261], ["O", 0.681, 0.7078, 0.4993], ["Nb", 0.361, 0.8438, 0.836], ["Al", 0.9464, 0.8222, 0.8288], ["O", 0.9471, 0.5889, 0.1152], ["O", 0.273, 0.9671, 0.8406], ["O", 0.1421, 0.0003, 0.3416], ["Al", 0.26, 0.115, 0.8637], ["Al", 0.4759, 0.01, 0.3489], ["O", 0.6881, 0.026, 0.7262], ["Al", 0.3184, 0.8301, 0.5325], ["O", 0.7652, 0.7853, 0.1611], ["O", 0.5339, 0.1063, 0.4526], ["Al", 0.4324, 0.4307, 0.031], ["O", 0.6326, 0.7948, 0.7347], ["O", 0.545, 0.1715, 0.6563], ["O", 0.2079, 0.345, 0.6236], ["O", 0.2056, 0.5277, 0.4652], ["Nb", 0.5084, 0.2632, 0.7988], ["Nb", 0.1002, 0.9048, 0.2226], ["O", 0.0868, 0.1875, 0.4911], ["O", 0.2162, 0.7341, 0.8092], ["O", 0.9507, 0.2226, 0.116], ["O", 0.2418, 0.3188, 0.3906], ["O", 0.5923, 0.9185, 0.546], ["O", 0.3126, 0.5207, 0.6703], ["Nb", 0.3322, 0.634, 0.3778], ["Al", 0.5314, 0.4214, 0.4475], ["O", 0.7958, 0.515, 0.7137], ["O", 0.1635, 0.6344, 0.0473], ["O", 0.5008, 0.912, 0.864], ["O", 0.3767, 0.9274, 0.4305], ["O", 0.3914, 0.8241, 0.6695], ["Nb", 0.1077, 0.2619, 0.3312], ["O", 0.4062, 0.7069, 0.2532], ["Al", 0.7579, 0.592, 0.4551], ["Al", 0.1865, 0.1988, 0.6089], ["O", 0.9655, 0.682, 0.7752], ["Al", 0.0116, 0.0721, 0.7614], ["O", 0.2103, 0.8085, 0.1965], ["Al", 0.0618, 0.8938, 0.5875], ["O", 0.9648, 0.8252, 0.2575], ["O", 0.0531, 0.5244, 0.6216], ["O", 0.5549, 0.5992, 0.6608], ["O", 0.4306, 0.7226, 0.4878], ["Nb", 0.1069, 0.6634, 0.8908], ["O", 0.1215, 0.5117, 0.8347], ["O", 0.1724, 0.1938, 0.1981], ["Nb", 0.3425, 0.1723, 0.1527], ["O", 0.2218, 0.731, 0.4472], ["O", 0.0804, 0.9977, 0.0942], ["O", 0.1516, 0.1248, 0.7359], ["O", 0.5736, 0.9432, 0.258], ["O", 0.3041, 0.1363, 0.5363], ["O", 0.5114, 0.1618, 0.1708], ["O", 0.1216, 0.4122, 0.0748], ["Al", 0.2626, 0.0228, 0.4345], ["O", 0.3719, 0.3242, 0.1185], ["O", 0.6642, 0.9573, 0.0111], ["Al", 0.4461, 0.188, 0.5393], ["O", 0.4118, 0.5051, 0.4271], ["O", 0.0104, 0.9238, 0.7304], ["O", 0.9639, 0.086, 0.9031], ["Nb", 0.5674, 0.7714, 0.585], ["O", 0.7823, 0.6012, 0.3068], ["O", 0.936, 0.1905, 0.3473], ["Nb", 0.3153, 0.688, 0.1124], ["O", 0.0282, 0.7903, 0.9498]]}, "run_times": ["r²SCAN and HSE06 on the channel's crystal in our DFT code (8 atoms): 52 s on 16 vCPUs (AMD EPYC).", "melt and quench of the insulator on the channel with PET-MAD, 10 runs (262 atoms): 832 to 2,066 s each on 16 vCPUs (AMD EPYC).", "r²SCAN relaxation of the stack in our DFT code, 10 runs (262 atoms): 267 to 650 s each on 16 vCPUs (AMD EPYC, Intel Xeon).", "melt, quench and vibrations of the glass with PET-MAD, on its energy's gradient, 6 runs (108 atoms): 4,153 to 4,322 s each on 4 vCPUs (AMD EPYC).", "r²SCAN relaxation of the glass in our DFT code, 6 runs (108 atoms): 162 to 330 s each on 16 vCPUs (AMD EPYC, Intel Xeon).", "levels of the glass in our DFT code, once with HSE06 and twice with dielectric-dependent PBE0, 6 runs (108 atoms): 221 to 320 s each on 16 vCPUs (AMD EPYC, Intel Xeon)."]}